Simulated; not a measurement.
{"material": "amorphous SiO₂/largely crystalline HfO₂ with an oxide layer of 50% Lu and 50% Nd", "family": "dipole layers between amorphous silica and largely crystalline hafnia", "design": {"dopant": "Lu", "codopant": "Nd", "share": 50}, "added_cations_1e14_per_cm2": {"Lu": 3.63, "Nd": 3.63}, "method": "Learned potentials made this structure. NEP89 quenched the two films, and PET-MAD relaxed them, and then, with every mass set to 25 u, melted the middle of the stack at 5000 K, held it at 3200 K for 4.5 ps, cooled it to 1400 K in 9 ps and then to 100 K, and relaxed it. r²SCAN in our DFT code at 500 eV (PAW, Γ point, dipole correction) then relaxed it for up to 12 steps, towards 0.12 eV/Å. Atoms tagged 0 stayed where the potentials put them, and those tagged 2 moved as one body. The undoped stacks' and crystalline oxides' values were calculated beforehand in our DFT code, with the same PAW files. A threshold shift is the vacuum step of a blank, which is the same stack with a layer of HfO₂, less this stack's. The learned potential is poor for open 4f shells, so it melted La in place of Nd, and only the DFT relaxation tells the two apart. There Nd is trivalent, with its 4f electrons held in the core, so their levels are left out of the gap.", "check_against_measurements": "This method missed its check: for six elements, differences between mean shifts were 0.32 V off, where 0.25 was allowed and predicting no change gives 0.44. That supports a large change's direction, and not its size. The other quantities are unchecked. No measured shift was compared for Lu. No measured shift was compared for Nd.", "limits": "There is no silicon channel, gate metal or fixed charge, and the layer was put at the interface by hand. The potentials have no explicit long-range electrostatics. PET-MAD's energies favour large dipoles more than r²SCAN's do, so it probably exaggerates differences between layers. The slab's free faces can set its gap. The melt's height is fixed by an assumed volume for each oxide, which the added thickness mostly repeats.", "note": "This is one small glass. Its step scatters from glass to glass by 0.6 to 1.2 V, depending on the layer, so only the mean of many is a prediction. A state's shares are as our DFT code divides it among the atoms, and another division would give other shares.", "caution": "Some of these results are doubtful; see the notes after them.", "zero_of_the_shifts": "The blank only adds HfO₂ to HfO₂, which should shift nothing, yet its vacuum step lies 0.26 ± 0.05 V from that of the stack with no layer, for an unknown cause. So the zero of these shifts is unsure by about that much, and those from the blank were mostly more negative than the measured ones.", "threshold_shift_of_all_cells_V": {"mean": -0.295, "standard_error": 0.064, "cells": 128, "mean_from_the_stack_with_no_layer": -0.03}, "r2SCAN": {"vacuum_step_hafnia_less_silica_eV": -3.046, "slab_gap_eV": 3.015, "highest_filled_state_shares": {"O": 0.94, "Si": 0.04, "Hf": 0.0, "Nd": 0.02, "Lu": 0.0}, "lowest_empty_state_shares": {"O": 0.39, "Si": 0.0, "Hf": 0.6, "Nd": 0.0, "Lu": 0.0}, "threshold_shift_V": 1.521, "largest_force_left_eV_per_angstrom": 0.079, "dopants": {"Lu": {"effective_coordination_number": 4.98, "oxygen_bond_angstrom": 2.188, "share_of_its_oxygens_on_Si": 0.29, "share_of_its_oxygens_on_Hf": 0.71}, "Nd": {"effective_coordination_number": 5.05, "oxygen_bond_angstrom": 2.402, "share_of_its_oxygens_on_Si": 0.6, "share_of_its_oxygens_on_Hf": 0.4}}, "Si_O_Si_bridges": 41, "oxygens_on_one_Si": 14, "O_O_bonds": 0}, "structure_from_the_learned_potentials": {"cell_angstrom": [10.5, 10.5, 29.0], "elements": "O Si Si O O O Si O O O O Si O Si Si O Si Si O O O Si Si O O O O O O O O O Si O O O Si Si O O O Si O O O O Si O Si O Si O O O O Si O O Si Si O O Si Si O O Si O Si O O O Hf O O Hf O O Hf O O O Hf Hf Hf O O Hf O O Hf O O Hf O O O Hf O O O O O O Hf Hf O O O O O O O O O O O Hf Hf O O O O O O Hf Hf O O Hf O O Hf Hf Hf O O O O Hf O Hf Hf Hf Nd O O Lu Lu Lu O O O O Lu O O O O Nd O Nd O Nd", "tags": "11011110011110101111101110110111100101000000001100000110011111001001000012212211222112212211122211111112211121121222122111212212221122222111122111111111111111111111", "positions_angstrom": [[1.491, 2.521, 9.518], [1.971, 8.307, 9.309], [0.545, 3.571, 8.758], [1.06, 2.51, 12.183], [10.103, 4.248, 9.872], [3.473, 2.467, 16.266], [7.327, 2.571, 10.469], [4.433, 6.752, 5.171], [5.133, 9.379, 5.667], [7.332, 9.943, 9.39], [4.872, 5.508, 9.416], [9.545, 5.5, 10.715], [0.481, 10.492, 12.863], [8.955, 9.348, 6.807], [8.603, 4.698, 16.547], [5.259, 4.156, 5.227], [1.068, 7.219, 11.934], [9.729, 9.562, 12.368], [2.324, 6.957, 12.899], [5.086, 10.004, 10.529], [8.529, 5.362, 11.944], [8.358, 6.497, 8.061], [3.556, 10.19, 11.018], [7.34, 2.753, 12.05], [3.051, 3.906, 11.171], [4.256, 7.725, 7.608], [8.961, 6.55, 9.58], [0.441, 5.839, 11.482], [6.817, 6.023, 7.985], [5.323, 6.43, 18.118], [10.409, 8.07, 12.786], [8.52, 9.532, 13.415], [5.925, 0.231, 9.38], [9.848, 2.943, 7.783], [9.446, 10.3, 8.021], [9.263, 5.214, 15.15], [4.066, 5.213, 5.605], [2.219, 2.572, 10.991], [5.896, 3.523, 7.637], [5.955, 1.586, 5.712], [10.474, 4.151, 5.494], [6.244, 3.152, 6.091], [1.408, 8.662, 7.844], [2.59, 8.597, 5.604], [10.284, 9.016, 5.882], [8.441, 7.936, 7.381], [3.489, 1.751, 14.789], [9.489, 9.88, 10.802], [6.064, 0.06, 6.325], [7.864, 3.404, 5.905], [1.165, 8.214, 6.311], [2.559, 4.74, 5.157], [1.379, 4.453, 7.66], [8.616, 1.679, 9.914], [3.114, 1.238, 11.112], [1.242, 4.994, 6.109], [0.971, 6.608, 6.14], [2.618, 6.793, 9.275], [0.674, 1.523, 13.387], [8.797, 0.106, 9.514], [3.332, 9.461, 12.418], [7.137, 4.073, 9.793], [9.262, 3.897, 6.569], [3.867, 6.323, 8.398], [2.839, 9.582, 9.69], [5.434, 0.229, 7.825], [4.122, 8.143, 6.01], [1.034, 8.148, 10.605], [6.134, 4.733, 8.698], [9.126, 5.378, 7.211], [7.634, 10.082, 6.168], [3.843, 5.244, 7.204], [7.185, 7.631, 18.092], [5.507, 7.798, 22.026], [5.506, 0.021, 21.833], [0.397, 2.588, 18.582], [9.007, 7.797, 22.025], [7.259, 5.311, 23.787], [0.434, 8.404, 17.429], [1.909, 1.254, 18.338], [9.009, 0.02, 21.833], [0.256, 2.87, 23.837], [9.007, 4.018, 23.414], [9.084, 5.246, 19.708], [9.342, 1.281, 16.027], [3.756, 5.312, 23.788], [9.005, 2.547, 22.025], [3.699, 7.823, 18.201], [3.756, 8.12, 23.84], [7.256, 2.87, 23.843], [9.019, 0.01, 19.755], [0.291, 1.204, 20.254], [8.032, 3.187, 16.326], [9.008, 9.267, 23.416], [0.257, 8.119, 23.839], [0.258, 0.062, 23.79], [0.744, 7.407, 15.692], [1.819, 5.394, 19.73], [5.497, 8.956, 18.145], [4.079, 7.999, 16.148], [7.314, 6.508, 20.017], [9.14, 7.525, 17.716], [0.148, 9.335, 19.347], [0.256, 5.312, 23.788], [2.007, 4.017, 23.414], [5.696, 5.162, 19.678], [0.284, 2.642, 16.598], [3.801, 1.186, 20.132], [7.257, 0.06, 23.79], [7.447, 0.68, 16.357], [1.922, 1.288, 14.435], [9.008, 5.271, 21.83], [6.05, 1.763, 9.874], [2.008, 0.02, 21.833], [5.507, 5.272, 21.832], [5.507, 2.546, 22.027], [7.54, 9.206, 19.421], [5.507, 4.018, 23.414], [7.256, 6.682, 22.314], [5.127, 3.6, 18.618], [7.146, 1.143, 20.128], [0.198, 6.531, 20.198], [2.007, 2.546, 22.025], [9.131, 1.462, 18.291], [3.757, 2.87, 23.84], [3.756, 1.431, 22.316], [3.656, 2.297, 18.192], [7.257, 8.119, 23.842], [2.006, 5.271, 21.831], [2.007, 9.267, 23.415], [7.489, 3.993, 19.565], [3.477, 5.36, 15.267], [0.256, 6.682, 22.313], [5.508, 9.268, 23.416], [0.255, 1.431, 22.315], [2.006, 7.798, 22.023], [3.757, 0.061, 23.791], [5.278, 0.971, 17.998], [1.938, 6.613, 18.063], [1.996, 10.285, 19.689], [3.737, 6.146, 20.114], [7.256, 1.432, 22.316], [3.756, 6.682, 22.314], [5.48, 10.299, 19.707], [1.497, 5.049, 16.091], [4.211, 0.292, 14.991], [10.152, 9.898, 16.295], [5.402, 6.185, 15.817], [5.73, 9.976, 16.216], [7.891, 4.168, 13.449], [4.029, 2.799, 13.735], [2.208, 3.867, 18.428], [3.716, 9.082, 19.904], [9.804, 1.953, 14.149], [7.039, 2.323, 18.145], [7.356, 5.618, 17.037], [9.709, 4.707, 17.793], [6.222, 5.343, 14.042], [6.869, 8.07, 16.069], [8.944, 7.779, 14.856], [0.181, 3.996, 20.04], [2.524, 8.957, 14.376], [2.265, 9.246, 17.833], [4.025, 4.888, 12.879]]}, "structure_after_r2SCAN": {"cell_angstrom": [10.5, 10.5, 29.0], "elements": "O Si Si O O O Si O O O O Si O Si Si O Si Si O O O Si Si O O O O O O O O O Si O O O Si Si O O O Si O O O O Si O Si O Si O O O O Si O O Si Si O O Si Si O O Si O Si O O O Hf O O Hf O O Hf O O O Hf Hf Hf O O Hf O O Hf O O Hf O O O Hf O O O O O O Hf Hf O O O O O O O O O O O Hf Hf O O O O O O Hf Hf O O Hf O O Hf Hf Hf O O O O Hf O Hf Hf Hf Nd O O Lu Lu Lu O O O O Lu O O O O Nd O Nd O Nd", "tags": "11011110011110101111101110110111100101000000001100000110011111001001000012212211222112212211122211111112211121121222122111212212221122222111122111111111111111111111", "positions_angstrom": [[1.503, 2.474, 9.429], [1.993, 8.361, 9.304], [0.545, 3.571, 8.758], [1.036, 2.628, 11.996], [10.158, 4.266, 9.895], [3.408, 2.895, 15.944], [7.267, 2.598, 10.464], [4.433, 6.752, 5.171], [5.133, 9.379, 5.667], [7.334, 9.993, 9.415], [4.878, 5.52, 9.422], [9.548, 5.524, 10.68], [0.414, 10.626, 12.847], [8.955, 9.348, 6.807], [8.599, 5.296, 16.099], [5.259, 4.156, 5.227], [0.925, 7.345, 11.964], [9.653, 9.742, 12.251], [2.052, 7.085, 13.1], [5.072, 10.015, 10.52], [8.471, 5.383, 11.84], [8.358, 6.497, 8.061], [3.535, 10.269, 10.946], [7.21, 2.796, 12.048], [3.0, 4.054, 10.951], [4.256, 7.725, 7.608], [9.001, 6.583, 9.554], [0.392, 5.932, 11.508], [6.817, 6.023, 7.985], [5.32, 7.033, 17.717], [10.195, 8.214, 12.665], [8.384, 9.816, 13.21], [5.913, 0.25, 9.374], [9.848, 2.943, 7.783], [9.446, 10.3, 8.021], [9.396, 5.722, 14.748], [4.066, 5.213, 5.605], [2.26, 2.66, 10.868], [5.896, 3.523, 7.637], [5.955, 1.586, 5.712], [10.474, 4.151, 5.494], [6.244, 3.152, 6.091], [1.408, 8.662, 7.844], [2.59, 8.597, 5.604], [10.284, 9.016, 5.882], [8.441, 7.936, 7.381], [3.314, 2.14, 14.513], [9.588, 10.006, 10.685], [6.064, 0.06, 6.325], [7.864, 3.404, 5.905], [1.165, 8.214, 6.311], [2.559, 4.74, 5.157], [1.379, 4.453, 7.66], [8.572, 1.748, 9.907], [3.154, 1.33, 11.107], [1.242, 4.994, 6.109], [0.971, 6.608, 6.14], [2.662, 6.851, 9.32], [0.557, 1.724, 13.202], [8.784, 0.193, 9.458], [3.249, 9.468, 12.296], [7.142, 4.09, 9.783], [9.262, 3.897, 6.569], [3.867, 6.323, 8.398], [2.813, 9.693, 9.614], [5.434, 0.229, 7.825], [4.122, 8.143, 6.01], [1.087, 8.23, 10.632], [6.134, 4.733, 8.698], [9.126, 5.378, 7.211], [7.634, 10.082, 6.168], [3.843, 5.244, 7.204], [7.039, 8.318, 17.755], [5.382, 8.572, 21.629], [5.381, 0.795, 21.436], [0.269, 3.34, 18.167], [8.881, 8.571, 21.628], [7.133, 6.085, 23.39], [0.24, 8.929, 17.324], [1.763, 1.916, 17.956], [8.884, 0.795, 21.436], [0.131, 3.644, 23.44], [8.882, 4.792, 23.017], [9.007, 6.145, 19.217], [9.215, 1.79, 15.775], [3.631, 6.086, 23.39], [8.88, 3.321, 21.628], [3.574, 8.437, 17.898], [3.631, 8.894, 23.442], [7.131, 3.644, 23.446], [8.888, 0.781, 19.372], [0.147, 1.992, 19.864], [7.892, 3.856, 15.85], [8.883, 10.041, 23.019], [0.132, 8.894, 23.442], [0.132, 0.836, 23.393], [0.496, 8.075, 15.489], [1.708, 6.059, 19.341], [5.325, 9.574, 17.836], [3.919, 8.501, 15.858], [7.135, 7.261, 19.707], [9.038, 7.869, 17.846], [0.003, 10.06, 19.112], [0.13, 6.086, 23.39], [1.882, 4.791, 23.017], [5.613, 5.829, 19.315], [0.14, 3.221, 16.197], [3.666, 1.925, 19.765], [7.131, 0.834, 23.393], [7.264, 1.426, 16.044], [1.758, 1.558, 14.321], [8.883, 6.045, 21.433], [6.002, 1.784, 9.867], [1.882, 0.794, 21.436], [5.382, 6.046, 21.434], [5.382, 3.321, 21.63], [7.417, 9.985, 18.96], [5.382, 4.792, 23.017], [7.131, 7.457, 21.917], [5.001, 4.259, 18.291], [7.016, 1.908, 19.756], [0.178, 7.312, 19.823], [1.882, 3.32, 21.628], [8.974, 2.222, 17.934], [3.632, 3.645, 23.443], [3.631, 2.205, 21.918], [3.512, 2.968, 17.851], [7.132, 8.893, 23.444], [1.881, 6.045, 21.434], [1.882, 10.041, 23.018], [7.405, 4.836, 19.001], [3.465, 5.753, 15.044], [0.131, 7.456, 21.916], [5.382, 10.042, 23.019], [0.13, 2.206, 21.917], [1.881, 8.572, 21.626], [3.632, 0.835, 23.394], [5.153, 1.614, 17.653], [1.787, 7.216, 17.66], [1.857, 10.992, 19.322], [3.621, 6.932, 19.676], [7.131, 2.206, 21.919], [3.631, 7.457, 21.916], [5.35, 10.996, 19.336], [1.348, 5.829, 15.608], [4.074, 0.701, 14.648], [9.807, 10.4, 16.291], [5.277, 6.717, 15.426], [5.643, 10.635, 15.907], [7.673, 4.326, 13.34], [3.776, 3.16, 13.416], [2.099, 4.52, 18.047], [3.585, 9.822, 19.558], [9.661, 2.207, 13.857], [6.886, 3.028, 17.733], [7.425, 6.398, 16.36], [9.637, 5.287, 17.383], [6.014, 5.68, 13.704], [6.83, 8.82, 15.803], [8.769, 8.109, 14.639], [0.043, 4.797, 19.621], [2.38, 9.439, 14.263], [2.074, 9.807, 17.545], [3.856, 5.231, 12.634]]}, "notes_on_the_results": {"known_limit": "Where our DFT code holds a lanthanide's 4f shell in the core, it uses pslibrary's PAW files with an added f projector. That projector was set by agreement with VASP, so a repeat in VASP isn't wholly independent. "}, "run_times": ["melt and quench of 2 cells with the learned potential PET-MAD, 64 runs (164 atoms): 2,451 to 6,297 s each on 4 vCPUs (AMD EPYC, Intel Xeon).", "r²SCAN relaxation in our DFT code, 128 runs (164 atoms): 128 to 1,250 s each on 16 vCPUs (AMD EPYC, Intel Xeon).", "HSE06 single point in our DFT code, 4 runs (164 atoms): 422 to 1,020 s each on 16 vCPUs (AMD EPYC, Intel Xeon)."]}